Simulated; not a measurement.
{"material": "amorphous SiO₂/largely crystalline HfO₂ with an oxide layer of 50% Lu and 50% P", "family": "dipole layers between amorphous silica and largely crystalline hafnia", "design": {"dopant": "P", "codopant": "Lu", "share": 50}, "added_cations_1e14_per_cm2": {"Lu": 3.63, "P": 3.63}, "method": "Learned potentials made this structure. NEP89 quenched the two films, and PET-MAD relaxed them, and then, with every mass set to 25 u, melted the middle of the stack at 5000 K, held it at 3200 K for 4.5 ps, cooled it to 1400 K in 9 ps and then to 100 K, and relaxed it. r²SCAN at 500 eV (PAW, Γ point, dipole correction) then relaxed it for up to 12 steps, towards 0.12 eV/Å. Atoms tagged 0 stayed where the potentials put them, and those tagged 2 moved as one body. The undoped stacks' and crystalline oxides' values were calculated beforehand in the DFT code, with the same PAW files. A threshold shift is the vacuum step of a blank, which is the same stack with a layer of HfO₂, less this stack's. In trials with P alone, no chain of bonds joined the silica to the hafnia in 3 of 16 cells. The shift of such a cell is that of two separate faces with the oxide between them, and not of a bonded gate stack.", "check_against_measurements": "This method missed its check: for six elements, differences between mean shifts were 0.32 V off, where 0.25 was allowed and predicting no change gives 0.44. That supports a large change's direction, and not its size. The other quantities are unchecked. No measured shift was compared for Lu. No measured shift was compared for P.", "limits": "There is no silicon channel, gate metal or fixed charge, and the layer was put at the interface by hand. The potentials have no explicit long-range electrostatics. PET-MAD's energies favour large dipoles more than r²SCAN's do, so it probably exaggerates differences between layers. The slab's free faces can set its gap. The melt's height is fixed by an assumed volume for each oxide, which the added thickness mostly repeats.", "note": "This is one small glass. Its step scatters from glass to glass by 0.6 to 1.2 V, depending on the layer, so only the mean of many is a prediction. A state's shares are as the DFT code divides it among the atoms, and another division would give other shares.", "zero_of_the_shifts": "The blank only adds HfO₂ to HfO₂, which should shift nothing, yet its vacuum step lies 0.26 ± 0.05 V from that of the stack with no layer, for an unknown cause. So the zero of these shifts is unsure by about that much, and those from the blank were mostly more negative than the measured ones.", "threshold_shift_of_all_cells_V": {"mean": -0.295, "standard_error": 0.094, "cells": 126, "mean_from_the_stack_with_no_layer": -0.034}, "r2SCAN": {"vacuum_step_hafnia_less_silica_eV": -1.398, "slab_gap_eV": 4.273, "highest_filled_state_shares": {"O": 0.95, "Si": 0.0, "Hf": 0.04, "Lu": 0.01, "P": 0.0}, "lowest_empty_state_shares": {"O": 0.49, "Si": 0.0, "Hf": 0.49, "Lu": 0.02, "P": 0.0}, "threshold_shift_V": 0.602, "largest_force_left_eV_per_angstrom": 0.064, "dopants": {"Lu": {"effective_coordination_number": 4.77, "oxygen_bond_angstrom": 2.18, "share_of_its_oxygens_on_Si": 0.22, "share_of_its_oxygens_on_Hf": 0.39}, "P": {"effective_coordination_number": 3.91, "oxygen_bond_angstrom": 1.539, "share_of_its_oxygens_on_Si": 0.07, "share_of_its_oxygens_on_Hf": 0.47}}, "Si_O_Si_bridges": 46, "oxygens_on_one_Si": 4, "O_O_bonds": 0}, "structure_from_the_learned_potentials": {"cell_angstrom": [10.5, 10.5, 30.0], "elements": "O Si O O Si O O O Si O O O Si Si O O Si O O Si Si Si O O O O O O O Si Si O O Si O Si Si O Si O O O O O O O Si O O Si O Si O Si O Si O O O Si O O O Si O O Si Si O O O O O O Hf O O Hf O Hf O Hf O O Hf O O O O O O Hf O O Hf Hf O O Hf O Hf O O O O O O Hf Hf Hf O Hf O Hf Hf O Hf O O O O Hf O O O Hf Hf O O Hf O O O Hf O O Hf O O O Hf O O O O O O O O O O Lu P Lu O P O O O Lu Lu O P P O O O O", "tags": "111010011110011110000000011011011100110100001000111110100110100100001011222122221211212122112121111122112111112221121122112212211222121112221221111111111111111111111111", "positions_angstrom": [[0.347, 8.38, 12.55], [9.739, 9.5, 12.198], [5.995, 6.204, 9.222], [5.727, 4.44, 7.484], [4.41, 7.361, 12.075], [9.86, 3.636, 6.084], [4.069, 10.345, 7.823], [7.585, 7.898, 10.629], [1.018, 1.319, 13.271], [6.928, 3.918, 9.892], [5.771, 8.022, 12.683], [3.89, 1.062, 5.48], [5.192, 7.603, 6.268], [6.052, 1.108, 11.03], [0.955, 4.567, 10.123], [3.227, 5.724, 9.221], [1.619, 5.918, 9.431], [2.062, 2.992, 5.833], [9.553, 6.292, 6.242], [6.739, 4.906, 8.642], [4.602, 10.347, 6.278], [10.162, 10.208, 6.71], [0.714, 2.523, 8.021], [4.682, 3.587, 5.396], [3.867, 2.398, 7.739], [8.27, 9.114, 12.833], [2.788, 3.132, 11.26], [0.279, 1.008, 5.913], [8.89, 2.267, 9.332], [8.534, 8.678, 9.549], [3.622, 2.554, 6.119], [1.384, 7.122, 10.499], [4.805, 1.569, 11.953], [6.989, 8.748, 11.893], [6.201, 0.14, 6.445], [4.479, 6.776, 9.112], [1.454, 7.268, 12.135], [0.616, 1.877, 10.439], [4.22, 1.172, 8.765], [3.185, 0.919, 9.968], [7.399, 4.626, 5.508], [4.439, 8.884, 5.57], [8.222, 4.952, 7.955], [5.248, 6.187, 5.474], [5.67, 1.362, 9.462], [1.017, 6.368, 7.95], [5.783, 4.693, 5.892], [9.318, 7.638, 8.578], [0.783, 2.938, 12.741], [1.165, 3.279, 11.101], [2.325, 0.787, 12.453], [3.28, 1.592, 11.444], [10.234, 0.411, 12.834], [8.778, 4.847, 6.409], [6.317, 10.057, 11.263], [7.301, 9.563, 6.948], [8.658, 9.953, 6.169], [1.362, 1.361, 14.819], [2.952, 7.83, 12.581], [10.303, 7.266, 7.334], [7.366, 1.914, 11.461], [10.142, 0.188, 8.264], [4.367, 7.405, 7.639], [8.129, 3.047, 10.552], [7.586, 9.566, 8.551], [0.325, 8.695, 6.68], [10.347, 1.604, 9.032], [0.586, 2.57, 6.405], [8.98, 3.849, 11.643], [6.732, 8.081, 6.546], [9.496, 9.566, 10.564], [4.402, 7.65, 10.476], [8.72, 9.506, 22.589], [5.221, 6.783, 22.788], [1.722, 8.257, 24.174], [3.51, 0.115, 20.958], [3.463, 1.862, 24.598], [10.468, 0.421, 23.068], [5.214, 4.254, 22.592], [10.468, 5.67, 23.075], [9.226, 2.399, 19.684], [5.223, 8.256, 24.179], [3.565, 2.979, 19.908], [8.537, 5.24, 18.859], [6.969, 0.419, 23.075], [7.045, 5.493, 20.96], [6.967, 1.859, 24.603], [8.753, 7.697, 19.075], [10.471, 9.552, 24.541], [1.719, 6.783, 22.786], [0.242, 8.108, 20.526], [7.231, 1.361, 19.307], [1.718, 1.533, 22.782], [1.468, 2.016, 17.801], [8.715, 3.006, 24.179], [3.753, 6.54, 18.936], [3.459, 8.247, 20.12], [7.26, 0.134, 16.288], [10.388, 0.99, 18.77], [9.988, 4.26, 15.014], [1.715, 3.005, 24.176], [6.974, 9.553, 24.552], [3.688, 4.223, 14.28], [9.573, 1.084, 16.822], [3.47, 7.113, 24.598], [5.358, 7.922, 18.364], [3.184, 4.971, 17.797], [5.007, 4.105, 20.519], [1.821, 9.464, 20.461], [6.982, 6.651, 19.199], [10.467, 1.858, 24.599], [3.469, 5.67, 23.073], [8.72, 6.783, 22.787], [5.164, 9.44, 20.419], [2.132, 3.653, 18.665], [8.718, 1.536, 22.786], [10.403, 6.518, 19.256], [1.744, 6.227, 15.759], [3.473, 9.555, 24.55], [10.472, 7.11, 24.602], [5.421, 5.351, 18.988], [8.789, 9.139, 20.519], [5.226, 9.504, 22.593], [5.219, 1.532, 22.789], [6.742, 2.999, 20.309], [8.722, 8.257, 24.176], [6.968, 5.668, 23.076], [10.22, 5.391, 20.916], [3.562, 5.626, 20.741], [3.468, 0.419, 23.072], [6.958, 4.301, 24.553], [1.725, 9.504, 22.589], [7.499, 2.306, 17.442], [5.215, 3.007, 24.178], [6.996, 0.205, 20.983], [0.014, 0.186, 20.819], [5.706, 9.496, 16.949], [8.709, 4.256, 22.595], [6.973, 7.109, 24.604], [1.715, 4.254, 22.592], [8.625, 4.125, 20.53], [10.461, 4.301, 24.549], [3.464, 4.304, 24.55], [1.362, 10.104, 18.609], [6.831, 8.2, 20.572], [5.335, 5.916, 15.051], [8.13, 2.137, 14.998], [1.334, 8.692, 16.139], [4.604, 5.792, 12.578], [0.457, 4.71, 18.39], [6.443, 8.03, 15.622], [8.342, 3.837, 13.666], [1.185, 7.289, 16.667], [1.498, 4.582, 14.362], [4.046, 10.175, 16.389], [6.71, 6.537, 15.578], [10.184, 6.947, 16.996], [7.072, 6.082, 17.009], [1.777, 7.21, 18.161], [9.157, 5.097, 16.715], [2.03, 0.198, 16.462], [8.648, 10.392, 18.955], [4.943, 4.903, 13.83], [8.134, 1.412, 16.324], [1.214, 5.843, 12.806], [5.699, 0.082, 18.75], [7.86, 5.933, 14.765], [6.162, 4.08, 13.552]]}, "structure_after_r2SCAN": {"cell_angstrom": [10.5, 10.5, 30.0], "elements": "O Si O O Si O O O Si O O O Si Si O O Si O O Si Si Si O O O O O O O Si Si O O Si O Si Si O Si O O O O O O O Si O O Si O Si O Si O Si O O O Si O O O Si O O Si Si O O O O O O Hf O O Hf O Hf O Hf O O Hf O O O O O O Hf O O Hf Hf O O Hf O Hf O O O O O O Hf Hf Hf O Hf O Hf Hf O Hf O O O O Hf O O O Hf Hf O O Hf O O O Hf O O Hf O O O Hf O O O O O O O O O O Lu P Lu O P O O O Lu Lu O P P O O O O", "tags": "111010011110011110000000011011011100110100001000111110100110100100001011222122221211212122112121111122112111112221121122112212211222121112221221111111111111111111111111", "positions_angstrom": [[0.344, 8.483, 12.515], [9.7, 9.557, 12.17], [5.992, 6.195, 9.243], [5.727, 4.44, 7.484], [4.352, 7.415, 11.985], [9.86, 3.636, 6.084], [4.069, 10.345, 7.823], [7.589, 7.888, 10.619], [0.904, 1.454, 13.173], [6.865, 3.86, 9.84], [5.747, 7.97, 12.618], [3.89, 1.062, 5.48], [5.192, 7.603, 6.268], [6.032, 1.098, 11.041], [0.948, 4.615, 10.082], [3.23, 5.732, 9.24], [1.626, 5.964, 9.424], [2.062, 2.992, 5.833], [9.553, 6.292, 6.242], [6.739, 4.906, 8.642], [4.602, 10.347, 6.278], [10.162, 10.208, 6.71], [0.714, 2.523, 8.021], [4.682, 3.587, 5.396], [3.867, 2.398, 7.739], [8.252, 9.122, 12.818], [2.806, 3.149, 11.185], [0.279, 1.008, 5.913], [8.872, 2.233, 9.312], [8.529, 8.678, 9.542], [3.622, 2.554, 6.119], [1.387, 7.196, 10.455], [4.776, 1.539, 11.963], [6.978, 8.732, 11.876], [6.201, 0.14, 6.445], [4.479, 6.776, 9.112], [1.43, 7.36, 12.088], [0.626, 1.902, 10.415], [4.22, 1.172, 8.765], [3.18, 0.908, 9.968], [7.399, 4.626, 5.508], [4.439, 8.884, 5.57], [8.222, 4.952, 7.955], [5.248, 6.187, 5.474], [5.664, 1.35, 9.469], [1.017, 6.368, 7.95], [5.783, 4.693, 5.892], [9.318, 7.638, 8.578], [0.725, 3.053, 12.618], [1.195, 3.325, 11.019], [2.257, 0.883, 12.465], [3.259, 1.604, 11.433], [10.148, 0.505, 12.753], [8.778, 4.847, 6.409], [6.31, 10.051, 11.266], [7.301, 9.563, 6.948], [8.658, 9.953, 6.169], [1.125, 1.618, 14.734], [2.926, 7.93, 12.535], [10.303, 7.266, 7.334], [7.34, 1.934, 11.463], [10.142, 0.188, 8.264], [4.367, 7.405, 7.639], [8.09, 3.031, 10.495], [7.586, 9.566, 8.551], [0.325, 8.695, 6.68], [10.347, 1.604, 9.032], [0.586, 2.57, 6.405], [8.899, 3.928, 11.534], [6.732, 8.081, 6.546], [9.462, 9.602, 10.541], [4.374, 7.745, 10.401], [8.162, 9.726, 22.31], [4.662, 7.003, 22.509], [1.163, 8.477, 23.895], [2.956, 0.298, 20.68], [2.904, 2.081, 24.319], [9.909, 0.641, 22.789], [4.655, 4.474, 22.312], [9.909, 5.89, 22.796], [8.712, 2.575, 19.427], [4.664, 8.476, 23.9], [3.116, 3.12, 19.676], [8.029, 5.421, 18.638], [6.41, 0.639, 22.796], [6.483, 5.677, 20.687], [6.408, 2.079, 24.324], [8.223, 7.88, 18.803], [9.912, 9.772, 24.262], [1.16, 7.002, 22.507], [-0.31, 8.282, 20.285], [6.701, 1.535, 18.987], [1.159, 1.753, 22.503], [0.987, 2.184, 17.649], [8.156, 3.226, 23.9], [3.225, 6.705, 18.626], [2.963, 8.436, 19.809], [6.795, 0.275, 16.035], [9.877, 1.159, 18.536], [9.66, 4.34, 14.845], [1.156, 3.225, 23.896], [6.415, 9.772, 24.272], [3.399, 4.273, 14.074], [9.157, 1.131, 16.56], [2.912, 7.333, 24.319], [4.859, 8.041, 18.025], [2.634, 5.087, 17.54], [4.511, 4.304, 20.248], [1.297, 9.598, 20.204], [6.455, 6.822, 18.915], [9.908, 2.078, 24.32], [2.91, 5.89, 22.794], [8.161, 7.003, 22.508], [4.627, 9.668, 20.143], [1.628, 3.818, 18.513], [8.159, 1.756, 22.507], [9.864, 6.695, 19.004], [1.323, 6.44, 15.543], [2.914, 9.775, 24.27], [9.913, 7.33, 24.323], [4.889, 5.525, 18.699], [8.25, 9.313, 20.248], [4.667, 9.724, 22.314], [4.66, 1.752, 22.51], [6.224, 3.193, 19.965], [8.163, 8.476, 23.897], [6.409, 5.888, 22.797], [9.676, 5.582, 20.667], [2.993, 5.798, 20.424], [2.909, 0.639, 22.793], [6.4, 4.521, 24.274], [1.166, 9.724, 22.309], [7.144, 2.472, 17.115], [4.656, 3.227, 23.898], [6.426, 0.439, 20.696], [-0.517, 0.365, 20.555], [5.25, 9.588, 16.664], [8.15, 4.476, 22.316], [6.414, 7.329, 24.324], [1.156, 4.474, 22.313], [8.085, 4.29, 20.27], [9.902, 4.521, 24.27], [2.905, 4.524, 24.27], [0.84, 10.249, 18.375], [6.282, 8.403, 20.27], [4.997, 6.012, 14.794], [7.795, 2.162, 14.685], [0.729, 8.865, 15.919], [4.417, 5.799, 12.341], [-0.075, 4.84, 18.185], [6.109, 8.126, 15.398], [8.061, 3.919, 13.468], [0.646, 7.448, 16.422], [1.216, 4.652, 14.299], [3.554, 10.153, 16.117], [6.362, 6.632, 15.337], [9.67, 7.016, 16.731], [6.645, 6.14, 16.768], [1.229, 7.382, 17.928], [8.723, 5.088, 16.536], [1.576, 0.306, 16.32], [8.115, 10.567, 18.702], [4.664, 4.932, 13.626], [7.739, 1.497, 16.034], [1.147, 5.935, 12.73], [5.191, 0.238, 18.434], [7.522, 6.03, 14.544], [5.874, 4.081, 13.414]]}, "run_times": ["melt and quench of 2 cells with the learned potential PET-MAD, 64 runs (168 atoms): 2,691 to 5,800 s each on 4 vCPUs (AMD EPYC, Intel Xeon).", "r²SCAN relaxation, 128 runs (168 atoms): 142 to 1,393 s each on 16 vCPUs (AMD EPYC, Intel Xeon).", "HSE06 single point, 4 runs (168 atoms): 432 to 876 s each on 16 vCPUs (AMD EPYC, Intel Xeon)."]}